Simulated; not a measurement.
{"formula": "Bi3AsS6", "space_group": "P2_1/m", "property": "shifts of the vibrations at Γ with pressure", "method": {"name": "harmonic modes at Γ, from force constants by displacements in r²SCAN+rVV10, in cells with 2% less and more volume, with the shape and atoms relaxed", "program": "The DFT code, with our own scripts for the modes and their slopes", "known_error": "In our tests on 14 insulators without moments, half of 62 measured slopes, all under 10 cm⁻¹ per GPa, were met within 0.4, and nine in ten within 1.1."}, "notes": ["A Grüneisen parameter is −d ln ν/d ln V, and a slope is that times the frequency over the bulk modulus, both at zero pressure and 0 K.", "A line whose frequency is imaginary or zero is given no shift.", "Under 50 cm⁻¹ neither a Grüneisen parameter nor a slope counts as a value, since a small error in the forces can change them much.", "In our tests, two codes' Grüneisen parameters differed by up to 0.15 for lines above 170 cm⁻¹, and mostly by up to 0.4 for those from 90 to 150, and none under 90 was compared. For a line near 90 cm⁻¹ that pressure softens fast, they were −5.9 and −4.4.", "Polar modes are taken at their transverse frequencies.", "The cell's angles change too, so the axes' changes needn't add up to the volume's.", "A negative frequency is an imaginary one.", "Wavevectors q are in the reciprocal axes of the conventional cell.", "The vibrations are calculated without spin–orbit coupling, which can shift them with such heavy atoms.", "The remaining notes are on the crystal's structure and ground state.", "The ground state's two gaps alone don't show whether spin–orbit coupling has inverted the bands.", "Without spin–orbit coupling, the gap in r²SCAN+rVV10 of a compound of Pb, Bi or Po can be far wider than the real one, as it is in PbTe and Bi₂Te₃."], "caution": "Some of these results are doubtful; see the notes after them.", "values": {"highest_mode_slope_cm-1_per_GPa": null, "highest_mode_gruneisen_parameter": null, "least_gruneisen_parameter_of_modes_from_50_cm-1": null, "modes": [{"frequency_cm-1": -67, "symmetry": "Au", "allowed_in": "infrared", "gruneisen_parameter": null, "slope_cm-1_per_GPa": null, "kinetic_energy_and_motion": "As 60%, S 39%; stretches As–S"}, {"frequency_cm-1": -43, "symmetry": "Bg", "allowed_in": "Raman", "gruneisen_parameter": null, "slope_cm-1_per_GPa": null, "kinetic_energy_and_motion": "As 93%"}, {"frequency_cm-1": 6, "symmetry": "Au", "allowed_in": "infrared", "gruneisen_parameter": null, "slope_cm-1_per_GPa": null, "kinetic_energy_and_motion": "Bi 72%, S 21%"}, {"frequency_cm-1": 30, "symmetry": "Bu", "allowed_in": "infrared", "gruneisen_parameter": null, "slope_cm-1_per_GPa": null, "kinetic_energy_and_motion": "Bi 82%"}, {"frequency_cm-1": 31, "symmetry": "Bg", "allowed_in": "Raman", "gruneisen_parameter": null, "slope_cm-1_per_GPa": null, "kinetic_energy_and_motion": "Bi 86%"}, {"frequency_cm-1": 36, "symmetry": "Bu", "allowed_in": "infrared", "gruneisen_parameter": null, "slope_cm-1_per_GPa": null, "kinetic_energy_and_motion": "Bi 68%, S 20%"}, {"frequency_cm-1": 40, "symmetry": "Ag", "allowed_in": "Raman", "gruneisen_parameter": null, "slope_cm-1_per_GPa": null, "kinetic_energy_and_motion": "Bi 69%, S 17%"}, {"frequency_cm-1": 41, "symmetry": "Ag", "allowed_in": "Raman", "gruneisen_parameter": null, "slope_cm-1_per_GPa": null, "kinetic_energy_and_motion": "Bi 74%, S 16%"}, {"frequency_cm-1": 45, "symmetry": "Au", "allowed_in": "infrared", "gruneisen_parameter": null, "slope_cm-1_per_GPa": null, "kinetic_energy_and_motion": "Bi 91%"}, {"frequency_cm-1": 46, "symmetry": "Ag", "allowed_in": "Raman", "gruneisen_parameter": null, "slope_cm-1_per_GPa": null, "kinetic_energy_and_motion": "Bi 86%"}, {"frequency_cm-1": 52, "symmetry": "Bg", "allowed_in": "Raman", "gruneisen_parameter": null, "slope_cm-1_per_GPa": null, "kinetic_energy_and_motion": "Bi 92%"}, {"frequency_cm-1": 55, "symmetry": "Bg", "allowed_in": "Raman", "gruneisen_parameter": null, "slope_cm-1_per_GPa": null, "kinetic_energy_and_motion": "Bi 95%"}, {"frequency_cm-1": 59, "symmetry": "Bu", "allowed_in": "infrared", "gruneisen_parameter": null, "slope_cm-1_per_GPa": null, "kinetic_energy_and_motion": "Bi 69%, S 20%"}, {"frequency_cm-1": 59, "symmetry": "Ag", "allowed_in": "Raman", "gruneisen_parameter": null, "slope_cm-1_per_GPa": null, "kinetic_energy_and_motion": "Bi 61%, As 20%, S 18%"}, {"frequency_cm-1": 71, "symmetry": "Au", "allowed_in": "infrared", "gruneisen_parameter": null, "slope_cm-1_per_GPa": null, "kinetic_energy_and_motion": "S 44%, Bi 35%, As 21%"}, {"frequency_cm-1": 78, "symmetry": "Bu", "allowed_in": "infrared", "gruneisen_parameter": null, "slope_cm-1_per_GPa": null, "kinetic_energy_and_motion": "Bi 38%, As 36%, S 27%"}, {"frequency_cm-1": 84, "symmetry": "Ag", "allowed_in": "Raman", "gruneisen_parameter": null, "slope_cm-1_per_GPa": null, "kinetic_energy_and_motion": "As 41%, Bi 33%, S 25%"}, {"frequency_cm-1": 91, "symmetry": "Ag", "allowed_in": "Raman", "gruneisen_parameter": null, "slope_cm-1_per_GPa": null, "kinetic_energy_and_motion": "Bi 81%"}, {"frequency_cm-1": 95, "symmetry": "Bu", "allowed_in": "infrared", "gruneisen_parameter": null, "slope_cm-1_per_GPa": null, "kinetic_energy_and_motion": "Bi 75%, S 16%"}, {"frequency_cm-1": 97, "symmetry": "Ag", "allowed_in": "Raman", "gruneisen_parameter": null, "slope_cm-1_per_GPa": null, "kinetic_energy_and_motion": "Bi 48%, As 29%, S 23%"}, {"frequency_cm-1": 104, "symmetry": "Bu", "allowed_in": "infrared", "gruneisen_parameter": null, "slope_cm-1_per_GPa": null, "kinetic_energy_and_motion": "Bi 36%, As 36%, S 27%"}, {"frequency_cm-1": 108, "symmetry": "Ag", "allowed_in": "Raman", "gruneisen_parameter": null, "slope_cm-1_per_GPa": null, "kinetic_energy_and_motion": "Bi 58%, S 35%"}, {"frequency_cm-1": 113, "symmetry": "Bg", "allowed_in": "Raman", "gruneisen_parameter": null, "slope_cm-1_per_GPa": null, "kinetic_energy_and_motion": "S 86%"}, {"frequency_cm-1": 129, "symmetry": "Au", "allowed_in": "infrared", "gruneisen_parameter": null, "slope_cm-1_per_GPa": null, "kinetic_energy_and_motion": "S 84%, Bi 16%"}, {"frequency_cm-1": 131, "symmetry": "Ag", "allowed_in": "Raman", "gruneisen_parameter": null, "slope_cm-1_per_GPa": null, "kinetic_energy_and_motion": "S 65%, Bi 33%"}, {"frequency_cm-1": 134, "symmetry": "Bg", "allowed_in": "Raman", "gruneisen_parameter": null, "slope_cm-1_per_GPa": null, "kinetic_energy_and_motion": "S 99%; stretches As–S"}, {"frequency_cm-1": 145, "symmetry": "Bu", "allowed_in": "infrared", "gruneisen_parameter": null, "slope_cm-1_per_GPa": null, "kinetic_energy_and_motion": "S 83%"}, {"frequency_cm-1": 150, "symmetry": "Bu", "allowed_in": "infrared", "gruneisen_parameter": null, "slope_cm-1_per_GPa": null, "kinetic_energy_and_motion": "S 87%"}, {"frequency_cm-1": 151, "symmetry": "Ag", "allowed_in": "Raman", "gruneisen_parameter": null, "slope_cm-1_per_GPa": null, "kinetic_energy_and_motion": "S 86%"}, {"frequency_cm-1": 165, "symmetry": "Au", "allowed_in": "infrared", "gruneisen_parameter": null, "slope_cm-1_per_GPa": null, "kinetic_energy_and_motion": "S 92%"}, {"frequency_cm-1": 181, "symmetry": "Bu", "allowed_in": "infrared", "gruneisen_parameter": null, "slope_cm-1_per_GPa": null, "kinetic_energy_and_motion": "S 80%, Bi 15%"}, {"frequency_cm-1": 184, "symmetry": "Ag", "allowed_in": "Raman", "gruneisen_parameter": null, "slope_cm-1_per_GPa": null, "kinetic_energy_and_motion": "S 94%"}, {"frequency_cm-1": 186, "symmetry": "Bg", "allowed_in": "Raman", "gruneisen_parameter": null, "slope_cm-1_per_GPa": null, "kinetic_energy_and_motion": "S 93%"}, {"frequency_cm-1": 195, "symmetry": "Au", "allowed_in": "infrared", "gruneisen_parameter": null, "slope_cm-1_per_GPa": null, "kinetic_energy_and_motion": "S 99%"}, {"frequency_cm-1": 204, "symmetry": "Bg", "allowed_in": "Raman", "gruneisen_parameter": null, "slope_cm-1_per_GPa": null, "kinetic_energy_and_motion": "S 99%"}, {"frequency_cm-1": 207, "symmetry": "Bg", "allowed_in": "Raman", "gruneisen_parameter": null, "slope_cm-1_per_GPa": null, "kinetic_energy_and_motion": "S 99%"}, {"frequency_cm-1": 210, "symmetry": "Au", "allowed_in": "infrared", "gruneisen_parameter": null, "slope_cm-1_per_GPa": null, "kinetic_energy_and_motion": "S 93%"}, {"frequency_cm-1": 213, "symmetry": "Bu", "allowed_in": "infrared", "gruneisen_parameter": null, "slope_cm-1_per_GPa": null, "kinetic_energy_and_motion": "S 92%"}, {"frequency_cm-1": 214, "symmetry": "Au", "allowed_in": "infrared", "gruneisen_parameter": null, "slope_cm-1_per_GPa": null, "kinetic_energy_and_motion": "S 98%"}, {"frequency_cm-1": 215, "symmetry": "Ag", "allowed_in": "Raman", "gruneisen_parameter": null, "slope_cm-1_per_GPa": null, "kinetic_energy_and_motion": "S 91%"}, {"frequency_cm-1": 219, "symmetry": "Bg", "allowed_in": "Raman", "gruneisen_parameter": null, "slope_cm-1_per_GPa": null, "kinetic_energy_and_motion": "S 94%"}, {"frequency_cm-1": 222, "symmetry": "Bu", "allowed_in": "infrared", "gruneisen_parameter": null, "slope_cm-1_per_GPa": null, "kinetic_energy_and_motion": "S 77%"}, {"frequency_cm-1": 224, "symmetry": "Ag", "allowed_in": "Raman", "gruneisen_parameter": null, "slope_cm-1_per_GPa": null, "kinetic_energy_and_motion": "S 98%"}, {"frequency_cm-1": 233, "symmetry": "Bu", "allowed_in": "infrared", "gruneisen_parameter": null, "slope_cm-1_per_GPa": null, "kinetic_energy_and_motion": "S 92%"}, {"frequency_cm-1": 243, "symmetry": "Ag", "allowed_in": "Raman", "gruneisen_parameter": null, "slope_cm-1_per_GPa": null, "kinetic_energy_and_motion": "S 89%"}, {"frequency_cm-1": 248, "symmetry": "Bu", "allowed_in": "infrared", "gruneisen_parameter": null, "slope_cm-1_per_GPa": null, "kinetic_energy_and_motion": "S 97%"}, {"frequency_cm-1": 251, "symmetry": "Bu", "allowed_in": "infrared", "gruneisen_parameter": null, "slope_cm-1_per_GPa": null, "kinetic_energy_and_motion": "S 91%"}, {"frequency_cm-1": 254, "symmetry": "Ag", "allowed_in": "Raman", "gruneisen_parameter": null, "slope_cm-1_per_GPa": null, "kinetic_energy_and_motion": "S 92%"}, {"frequency_cm-1": 269, "symmetry": "Ag", "allowed_in": "Raman", "gruneisen_parameter": null, "slope_cm-1_per_GPa": null, "kinetic_energy_and_motion": "S 84%"}, {"frequency_cm-1": 271, "symmetry": "Ag", "allowed_in": "Raman", "gruneisen_parameter": null, "slope_cm-1_per_GPa": null, "kinetic_energy_and_motion": "S 85%"}, {"frequency_cm-1": 272, "symmetry": "Bu", "allowed_in": "infrared", "gruneisen_parameter": null, "slope_cm-1_per_GPa": null, "kinetic_energy_and_motion": "S 81%"}, {"frequency_cm-1": 277, "symmetry": "Bu", "allowed_in": "infrared", "gruneisen_parameter": null, "slope_cm-1_per_GPa": null, "kinetic_energy_and_motion": "S 86%"}, {"frequency_cm-1": 281, "symmetry": "Ag", "allowed_in": "Raman", "gruneisen_parameter": null, "slope_cm-1_per_GPa": null, "kinetic_energy_and_motion": "S 97%"}, {"frequency_cm-1": 285, "symmetry": "Ag", "allowed_in": "Raman", "gruneisen_parameter": null, "slope_cm-1_per_GPa": null, "kinetic_energy_and_motion": "S 80%, As 15%"}, {"frequency_cm-1": 289, "symmetry": "Bu", "allowed_in": "infrared", "gruneisen_parameter": null, "slope_cm-1_per_GPa": null, "kinetic_energy_and_motion": "S 91%"}, {"frequency_cm-1": 356, "symmetry": "Ag", "allowed_in": "Raman", "gruneisen_parameter": null, "slope_cm-1_per_GPa": null, "kinetic_energy_and_motion": "S 76%, As 24%; stretches As–S"}, {"frequency_cm-1": 360, "symmetry": "Bu", "allowed_in": "infrared", "gruneisen_parameter": null, "slope_cm-1_per_GPa": null, "kinetic_energy_and_motion": "S 74%, As 26%; stretches As–S"}], "bulk_modulus_GPa": 29, "percent_change_of_axes_for_1_percent_of_volume": {"a": 0.28, "b": 0.17, "c": 0.53}}, "structure": {"cell": {"a": 11.838, "b": 3.875, "c": 11.789, "beta": 108.04}, "sites": [["Bi", "2e", 0.0411, 0.25, 0.3344], ["Bi", "2e", 0.4315, 0.25, 0.8499], ["Bi", "2e", 0.6553, 0.25, 0.5718], ["As", "2e", 0.8092, 0.25, 0.0406], ["S", "2e", 0.0577, 0.25, 0.8986], ["S", "2e", 0.2282, 0.25, 0.2622], ["S", "2e", 0.3945, 0.25, 0.0667], ["S", "2e", 0.4352, 0.25, 0.6079], ["S", "2e", 0.7528, 0.25, 0.2061], ["S", "2e", 0.8723, 0.25, 0.5096]], "relaxed_in": "r²SCAN+rVV10", "starting_structure": "a calculated one from the Alexandria database"}, "ground_state": {"method": "r²SCAN+rVV10", "program": "dft", "energy_above_hull_meV_per_atom": 71, "magnetic_order": "none"}, "notes_on_the_results": {"notes": ["An imaginary frequency means that in r²SCAN+rVV10 the crystal would distort along that vibration. Moving the atoms along the vibration at 67i cm⁻¹ would lower the space group to P2_1.", "No shift counts as a value, since the structure is unstable as calculated.", "Its harmonic spectrum, by frozen waves, has a mode of 67i cm⁻¹ at q = (0, 0, 1/2), so the crystal may distort at 0 K, and all of this is for the undistorted structure."]}, "run_times": {"this_property": ["r²SCAN+rVV10 relaxation in a fixed cell, 7 runs (20 atoms, 80 k-points): from 19 s (4 steps) to 75 s (9 steps) on 16 vCPUs (AMD EPYC), summing to 4.8 min.", "r²SCAN+rVV10 finite-difference Γ-point phonons with their ground state, 3 runs (20 atoms, 48 k-points): 6.1 to 6.8 min each on 16 vCPUs (Intel Xeon), summing to 19 min.", "Together these used 6.4 vCPU-hours."]}}